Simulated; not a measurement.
{"formula": "ScTi2V", "space_group": "P4/mmm", "property": "electric field gradients and quadrupole couplings", "method": {"name": "r²SCAN", "program": "dft", "known_error": "In our tests on 74 crystals, none a known magnet or with a U, 83 quadrupole couplings lay typically 10% from the measured ones, but small ones can be far off, and in four salts with nearly degenerate d orbitals Fe's Mössbauer splittings were mostly 1.6 to 3 times too large."}, "notes": ["The gradients are for atoms at rest. Vzz is the tensor's principal value of largest size. A coupling is the size of eQVzz/h, for the isotope's tabulated quadrupole moment Q (Stone, IAEA, INDC(NDS)-0833, 2021).", "The gradients are those of the magnetic state, whose order, uneven filling of the orbitals or slight distortion can give a site a gradient or an asymmetry that the structure's symmetry forbids. Where it makes a site's atoms differ, the largest is given. An NQR line leaves out the hyperfine field of that order, which would split it.", "The remaining notes are on the crystal's structure and ground state.", "r²SCAN can give a metal moments that are too large, or that the real one lacks, and can choose the wrong order."], "caution": "Some of these results are doubtful; see the notes after them.", "values": {"sites": {"Sc": {"Vzz_1e21_V_per_m2": -2.79, "asymmetry": 0.0, "isotope": "45Sc", "quadrupole_coupling_size_MHz": 14.8, "highest_NQR_line_MHz": 3.18}, "Ti": {"Vzz_1e21_V_per_m2": 0.13, "asymmetry": 0.0, "isotope": "49Ti", "quadrupole_coupling_size_MHz": 0.77, "highest_NQR_line_MHz": 0.165}, "V": {"Vzz_1e21_V_per_m2": 1.21, "asymmetry": 0.0, "Vzz_axis": "along c", "isotope": "51V", "quadrupole_coupling_size_MHz": 1.53, "highest_NQR_line_MHz": 0.327}}}, "structure": {"cell": {"a": 3.292, "c": 6.88}, "sites": [["Sc", "1a", 0, 0, 0], ["Ti", "2h", 0.5, 0.5, 0.2994], ["V", "1b", 0, 0, 0.5]], "relaxed_in": "r²SCAN", "starting_structure": "a calculated one from the Alexandria database"}, "ground_state": {"method": "r²SCAN", "program": "dft", "energy_above_hull_meV_per_atom": 87, "magnetic_order": "ferrimagnetic", "kind_of_order_is_decided_in_this_method": false}, "notes_on_the_results": {"notes": ["By Löwdin's projections, V's d orbitals hold 4.00 electrons, and dxy + dx²−y² − (dxz + dyz)/2 − dz² is +0.11, with z along the axis of Vzz. These counts move charge from anions to cations, so they compare only between sites with like neighbours, and to about 0.03 electron. A positive imbalance makes Vzz more positive, but uneven p orbitals, which aren't counted, often outweigh it.", "At Sc and Ti, a coarser mesh of k-points may change the gradient by up to a quarter, or by 0.04 × 10²¹ V/m² where it is small.", "The remaining notes are on the crystal's structure and ground state.", "The magnetic order is undecided, since the lowest states are too close to rank with confidence."]}, "run_times": {"this_property": ["r²SCAN single point with electric field gradients, 2 runs (4 atoms, spin-polarised): 32 s (5,184 k-points) and 77 s (13,456 k-points) on 16 vCPUs (AMD EPYC).", "r²SCAN single point (4 atoms, 2,904 k-points, spin-polarised): 53 s on 4 vCPUs (AMD EPYC).", "Together these used 33 vCPU-minutes."]}}